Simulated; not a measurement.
{"formula": "NaSi3BO8", "space_group": "P-1", "property": "the elastic constants, and the bulk, shear and Young's moduli", "method": {"name": "small strains, starting from the crystal as relaxed in r²SCAN+rVV10", "program": "our DFT code", "run_in": "r²SCAN+rVV10", "as_run": ["Our DFT code strained the relaxed crystal, in r²SCAN+rVV10."], "by_quantity": ["bulk modulus: r²SCAN+rVV10, Hill's mean"], "in_general": "The cell is strained slightly along each independent direction, its atoms are relaxed, and the elastic constants are read from the stresses, in the ground state's own method and magnetic order. The moduli are Hill's means for a dense polycrystal at 0 K. They say how a perfect crystal gives at first, and nothing of when it yields or breaks. Our DFT code, VASP or ABINIT gives the forces and stresses, and our own scripts fit the constants to them. Outside our DFT code they also relax the atoms, and they correct VASP's stress for its cutoff."}, "notes": ["Our DFT code strained the relaxed crystal, in r²SCAN+rVV10."], "values": {"bulk_modulus_in_GPa": 79, "shear_modulus_in_GPa": 51, "Young's_modulus_in_GPa": 126}, "structure": {"cell": {"a": 6.797, "b": 7.152, "c": 7.411, "alpha": 115.71, "beta": 100.58, "gamma": 106.96}, "sites": [["Na", "2i", 0.1315, 0.2628, 0.2465], ["Si", "2i", 0.2094, 0.8159, 0.1961], ["Si", "2i", 0.3188, 0.8, 0.6005], ["Si", "2i", 0.3533, 0.5419, 0.816], ["B", "2i", 0.2215, 0.171, 0.8531], ["O", "2i", 0.0031, 0.1417, 0.8729], ["O", "2i", 0.2007, 0.7071, 0.3485], ["O", "2i", 0.2134, 0.9396, 0.7546], ["O", "2i", 0.2345, 0.6477, 0.9803], ["O", "2i", 0.2708, 0.2726, 0.7261], ["O", "2i", 0.2741, 0.5649, 0.6057], ["O", "2i", 0.3829, 0.3148, 0.076], ["O", "2i", 0.4183, 0.0636, 0.327]], "relaxed_in": "r²SCAN+rVV10", "starting_structure": "a measured one from the Crystallography Open Database"}, "notes_on_the_results": {"notes": ["Elastic constants in GPa (atoms relaxed under strains of about 1%, x along a and y in the plane of a and b): C₁₁ = 231, C₁₂ = 14.4, C₁₃ = 52.7, C₂₂ = 178, C₂₃ = 49.3, C₃₃ = 124, C₄₄ = 60.1, C₅₅ = 40.7, C₆₆ = 40.4, C₁₄ = 1.5, C₁₅ = 14.9, C₁₆ = 9.7, C₂₄ = −32.8, C₂₅ = 7.0, C₂₆ = −11.5, C₃₄ = −20.8, C₃₅ = 7.5, C₃₆ = 5.6, C₄₅ = 0.1, C₄₆ = 8.5, C₅₆ = −4.6.", "A polycrystal, by Hill's mean: bulk modulus 79.3 GPa, shear modulus 51.1 GPa, Young's modulus 126 GPa, Poisson's ratio 0.23."]}, "run_times": {"this_calculation": ["Our DFT code, r²SCAN+rVV10 relaxation in a fixed cell for the elastic constants, 13 runs (26 atoms, 64 k-points): from 9 s (3 steps) to 33 s (5 steps) on 16 vCPUs, summing to 4.5 min."]}}